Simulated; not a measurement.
{"formula": "Mg4VPt5", "space_group": "P4/mmm", "property": "electric field gradients and quadrupole couplings", "method": {"name": "r²SCAN", "program": "dft", "known_error": "These runs use the DFT code's usual PAW data, as the ground state did."}, "notes": ["The gradients are for atoms at rest. Vzz is the tensor's principal value of largest size. A coupling is the size of eQVzz/h, for the isotope's tabulated quadrupole moment Q (Stone, IAEA, INDC(NDS)-0833, 2021). A site's number counts its element's sites in the structure's order.", "Spin–orbit coupling is left out, which can move the gradients at and beside Pt. In our tests it moved some heavy elements' by next to nothing, and Bi's in Bi₂Se₃ by over half.", "The gradients are those of the magnetic state, whose order, uneven filling of the orbitals or slight distortion can give a site a gradient or an asymmetry that the structure's symmetry forbids. Where it makes a site's atoms differ, the largest is given. An NQR line leaves out the hyperfine field of that order, which would split it.", "The remaining notes are on the crystal's structure and ground state.", "r²SCAN can give a metal moments that are too large, or that the real one lacks, and can choose the wrong order."], "caution": "Some of these results are doubtful; see the notes after them.", "values": {"sites": {"Mg1": {"Vzz_1e21_V_per_m2": -0.51, "asymmetry": 0.07, "isotope": "25Mg", "quadrupole_coupling_size_MHz": 2.43, "highest_NQR_line_MHz": 0.729}, "Mg2": {"Vzz_1e21_V_per_m2": -0.75, "asymmetry": 0.01, "isotope": "25Mg", "quadrupole_coupling_size_MHz": 3.62, "highest_NQR_line_MHz": 1.09}, "V": {"Vzz_1e21_V_per_m2": 2.71, "asymmetry": 0.5, "isotope": "51V", "quadrupole_coupling_size_MHz": 3.41, "highest_NQR_line_MHz": 0.713}, "Pt1": {"Vzz_1e21_V_per_m2": 24.6, "asymmetry": 0.05, "Vzz_axis": "along c"}, "Pt2": {"Vzz_1e21_V_per_m2": 8.17, "asymmetry": 0.35, "Vzz_axis": "along c"}, "Pt3": {"Vzz_1e21_V_per_m2": 22.7, "asymmetry": 0.05, "Vzz_axis": "along c"}}}, "structure": {"cell": {"a": 2.913, "c": 18.019}, "sites": [["Mg", "2g", 0, 0, 0.2011], ["Mg", "2g", 0, 0, 0.4003], ["V", "1a", 0, 0, 0], ["Pt", "1d", 0.5, 0.5, 0.5], ["Pt", "2h", 0.5, 0.5, 0.0969], ["Pt", "2h", 0.5, 0.5, 0.3005]], "relaxed_in": "r²SCAN", "starting_structure": "a calculated one from the Alexandria database"}, "ground_state": {"method": "r²SCAN", "program": "dft", "energy_above_hull_meV_per_atom": 31, "magnetic_order": "antiferromagnetic"}, "notes_on_the_results": {"notes": ["At Pt2, a coarser mesh of k-points changes the gradient by 6%.", "By Löwdin's projections in the DFT code, Pt1's d orbitals hold 9.40 electrons, and dxy + dx²−y² − (dxz + dyz)/2 − dz² is −0.08, with z along the axis of Vzz; Pt2's d orbitals hold 9.15 electrons, and dxy + dx²−y² − (dxz + dyz)/2 − dz² is −0.10, with z along the axis of Vzz; Pt3's d orbitals hold 9.40 electrons, and dxy + dx²−y² − (dxz + dyz)/2 − dz² is −0.08, with z along the axis of Vzz. These counts move charge from anions to cations, so they compare only between sites with like neighbours, and to about 0.03 electron. A positive imbalance makes Vzz more positive, but uneven p orbitals, which aren't counted, often outweigh it.", "The gradient at Pt1, Pt2 and Pt3 is what is left of large parts that cancel.", "At Mg1, Mg2 and V, a coarser mesh of k-points may change the gradient by up to a quarter, or by 0.04 × 10²¹ V/m² where it is small.", "We haven't compared a gradient at Pt1, Pt2 and Pt3 with measurement, so the known error doesn't cover it."]}, "run_times": {"this_property": ["r²SCAN single point with electric field gradients (20 atoms, 648 k-points, spin-polarised): 1.9 min on 16 vCPUs (Intel Xeon).", "r²SCAN single point with electric field gradients on a coarser k-mesh as a check (20 atoms, 308 k-points, spin-polarised): 1.9 min on 16 vCPUs (Intel Xeon).", "r²SCAN single point (20 atoms, 308 k-points, spin-polarised): 1.7 min on 16 vCPUs (AMD EPYC).", "Together these used 88 vCPU-minutes."]}}